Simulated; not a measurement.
{"formula": "Mo9Ni7P6", "space_group": "P-1", "property": "electric field gradients and quadrupole couplings", "method": {"name": "r²SCAN", "program": "our DFT code", "known_error": "In our tests on 74 crystals, 83 quadrupole couplings of various elements lay typically 10% from the measured ones, and within 25% four times in five, though small ones can be far off."}, "notes": ["The gradients are for atoms at rest. Vzz is the tensor's principal value of largest size. A coupling is the size of eQVzz/h, for the isotope's tabulated quadrupole moment Q (Stone, IAEA, INDC(NDS)-0833, 2021). A site's number counts its element's sites in the structure's order.", "The gradient at Ni1, Ni2, Ni3 and Ni4 is less sure than the known error says. In our repeats of gradients over 0.3 × 10²¹ V/m² that passed our other checks, our DFT code's and VASP's sizes differed by over a quarter at 17 of 48 sites of Ni and 12 of 44 of Ir, against 4% of all others."], "caution": "Some of these results are doubtful; see the notes after them.", "structure": {"cell": {"a": 6.985, "b": 7.007, "c": 7.031, "alpha": 68.86, "beta": 72.61, "gamma": 60.48}, "sites": [["Mo", "1a", 0, 0, 0], ["Mo", "2i", 0.0578, 0.1364, 0.5531], ["Mo", "2i", 0.0744, 0.5305, 0.1545], ["Mo", "2i", 0.3004, 0.0529, 0.1605], ["Mo", "2i", 0.4352, 0.7169, 0.861], ["Ni", "1f", 0.5, 0, 0.5], ["Ni", "2i", 0.2198, 0.417, 0.4952], ["Ni", "2i", 0.3559, 0.3812, 0.83], ["Ni", "2i", 0.3665, 0.7154, 0.5035], ["P", "2i", 0.1003, 0.7348, 0.7677], ["P", "2i", 0.2982, 0.1291, 0.7748], ["P", "2i", 0.3002, 0.6664, 0.2362]], "relaxed_in": "r²SCAN", "starting_structure": "a calculated one from the Materials Project"}, "values": {"sites": {"Mo1": {"Vzz_1e21_V_per_m2": -2.74, "asymmetry": 0.99, "isotope": "95Mo", "quadrupole_coupling_size_MHz": 1.46, "highest_NQR_line_MHz": 0.386}, "Mo2": {"Vzz_1e21_V_per_m2": 3.79, "asymmetry": 0.95, "Vzz_axis": "towards a neighbouring P", "isotope": "95Mo", "quadrupole_coupling_size_MHz": 2.02, "highest_NQR_line_MHz": 0.538}, "Mo3": {"Vzz_1e21_V_per_m2": -3.92, "asymmetry": 0.83, "Vzz_axis": "at 28° to its shortest bond (to P)", "isotope": "95Mo", "quadrupole_coupling_size_MHz": 2.08, "highest_NQR_line_MHz": 0.567}, "Mo4": {"Vzz_1e21_V_per_m2": -4.31, "asymmetry": 0.57, "Vzz_axis": "towards a neighbouring P", "isotope": "95Mo", "quadrupole_coupling_size_MHz": 2.29, "highest_NQR_line_MHz": 0.651}, "Mo5": {"Vzz_1e21_V_per_m2": -2.1, "asymmetry": 0.7, "Vzz_axis": "at 28° to its shortest bond (to P)", "isotope": "95Mo", "quadrupole_coupling_size_MHz": 1.12, "highest_NQR_line_MHz": 0.31}, "Ni1": {"Vzz_1e21_V_per_m2": 4.35, "asymmetry": 0.66, "isotope": "61Ni", "quadrupole_coupling_size_MHz": 17.0, "highest_NQR_line_MHz": 9.11}, "Ni2": {"Vzz_1e21_V_per_m2": -3.17, "asymmetry": 0.59, "isotope": "61Ni", "quadrupole_coupling_size_MHz": 12.4, "highest_NQR_line_MHz": 6.56}, "Ni3": {"Vzz_1e21_V_per_m2": -2.66, "asymmetry": 0.19, "isotope": "61Ni", "quadrupole_coupling_size_MHz": 10.4, "highest_NQR_line_MHz": 5.25}, "Ni4": {"Vzz_1e21_V_per_m2": 1.67, "asymmetry": 0.55, "isotope": "61Ni", "quadrupole_coupling_size_MHz": 6.55, "highest_NQR_line_MHz": 3.44}, "P1": {"Vzz_1e21_V_per_m2": -1.73, "asymmetry": 0.61}, "P2": {"Vzz_1e21_V_per_m2": 1.84, "asymmetry": 0.88}, "P3": {"Vzz_1e21_V_per_m2": 2.73, "asymmetry": 0.51}}}, "ground_state": {"method": "r²SCAN", "program": "our DFT code", "energy_above_hull_meV_per_atom": 19, "magnetic_order": "none"}, "notes_on_the_results": {"notes": ["By Löwdin's projections, Mo2's d orbitals hold 5.47 electrons, and dxy + dx²−y² − (dxz + dyz)/2 − dz² is +0.07, with z along the axis of Vzz; Mo3's d orbitals hold 5.46 electrons, and dxy + dx²−y² − (dxz + dyz)/2 − dz² is −0.08, with z along the axis of Vzz; Mo4's d orbitals hold 5.44 electrons, and dxy + dx²−y² − (dxz + dyz)/2 − dz² is −0.10, with z along the axis of Vzz. These counts move charge from anions to cations, so they compare only between sites with like neighbours, and to about 0.03 electron. A positive imbalance makes Vzz more positive, but uneven p orbitals, which aren't counted, often outweigh it.", "At Ni1, Ni2, Ni3, Ni4, P1, P2 and P3, a coarser mesh of k-points may change the gradient by up to a quarter, or by 0.04 × 10²¹ V/m² where it is small.", "Where the asymmetry is near 1, Vzz's sign and axis say little."]}, "run_times": {"this_property": ["Our DFT code, r²SCAN single point with electric field gradients, 2 runs (22 atoms): 88 s (7×7×7 k-mesh) and 94 s (9×9×9 k-mesh) on 16 vCPUs.", "Our DFT code, r²SCAN single point (22 atoms, 7×7×7 k-mesh): 2.6 min on 16 vCPUs (Intel Xeon).", "Together these used 91 vCPU-minutes."]}}